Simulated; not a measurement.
{"formula": "CeTi2O6", "space_group": "C2/c", "property": "relaxed structure and formation energy", "method": {"name": "r²SCAN", "program": "dft", "known_error": "On oxides and halides in our tests, it missed measured formation enthalpies by 0.07 eV per atom and volumes by 1% on average."}, "notes": ["A learned potential took the relaxation's first steps, and DFT finished it. No distortion of lower symmetry was looked for, except any that an order of spins or orbitals brings, so the crystal may be unstable against one.", "The hull is built from a list of measured and predicted phases of these elements, in the same method. Most of those were relaxed by a learned potential and then loosely by DFT, which in a few left the potential's cell as it was.", "In our tests the cohesive energies of 22 transition metals missed by 0.4 eV per atom on average, and a compound carries its elements' errors in proportion.", "A label such as O1 counts that element's sites, in the structure's order.", "The formation energy is relative to fcc Ce, ω-Ti (lower in r²SCAN than its usual form) and O₂ molecules.", "A real form can lie above another if it is made at high pressure or temperature. DFT can also misrank two forms, as r²SCAN puts rutile above anatase, and hcp Co above bcc.", "The gap in r²SCAN is typically 20 to 30% too narrow, by our tests."], "structure": {"cell": {"a": 10.556, "b": 8.559, "c": 5.164, "beta": 114.81}, "sites": [["Ce", "4e", 0, 0.1873, 0.25], ["Ti", "8f", 0.2283, 0.4188, 0.9386], ["O", "8f", 0.1358, 0.4112, 0.5344], ["O", "8f", 0.1376, 0.0469, 0.6439], ["O", "8f", 0.1389, 0.2548, 0.04]], "relaxed_in": "r²SCAN", "before_relaxation": {"source": "a calculated one from the Materials Project", "space_group": "C2/c", "cell": {"a": 10.704, "b": 8.672, "c": 5.185, "beta": 114.84}, "sites": [["Ce", "4e", 0, 0.1918, 0.25], ["Ti", "8f", 0.2291, 0.4193, 0.9457], ["O", "8f", 0.1352, 0.4137, 0.5403], ["O", "8f", 0.1379, 0.05, 0.6336], ["O", "8f", 0.1397, 0.2539, 0.0439]]}}, "values": {"formation_energy_eV_per_atom": -3.417, "energy_above_hull_meV_per_atom": 40, "cohesive_energy_eV_per_atom": 6.79, "band_gap_eV": 1.83, "gap_is_direct": false, "least_direct_gap_eV": 1.85, "density_g_per_cm3": 5.2, "volume_Å3_per_atom": 11.76, "magnetic_order": "none", "dimensions_of_bonding": 3, "is_polar": false, "nearest_neighbours_Å": {"Ti–O": 1.88, "Ce–O": 2.23}, "neighbours": {"Ce": "8 O at 2.23 to 2.66 Å", "Ti": "6 O at 1.88 to 2.04 Å [TiO₆ octahedron, angles 80 to 103°]", "O1": "2 Ti at 1.90 and 1.93 Å (100° apart) and 1 Ce at 2.47 Å", "O2": "2 Ti at 1.97 and 2.04 Å (94° apart) and 2 Ce at 2.28 and 2.66 Å", "O3": "2 Ti at 1.88 and 2.01 Å (98° apart) and 1 Ce at 2.23 Å"}, "shortest_distances_of_other_pairs_Å": {"Ti–Ti": 2.93, "Ce–Ti": 3.5}, "lowest_mixture_of_other_formulas": [{"formula": "TiO2", "space_group": "I4_1/amd", "share_of_atoms": 0.667, "formation_energy_eV_per_atom": -3.326, "structure_is_from": "the Materials Project"}, {"formula": "CeO2", "space_group": "Fm-3m", "share_of_atoms": 0.333, "formation_energy_eV_per_atom": -3.718, "structure_is_from": "the Materials Project"}], "energy_above_that_mixture_meV_per_atom": 40}, "measured": ["Measured on CeTi2O6 (C2/m): band gap 2.7 eV.", "Measured on CeTi2O6 (C2/m): formation enthalpy -2949 kJ/mol (298 K, oxide melt drop solution calorimetry).", "Measured: volume 12.28 Å³/atom (diffraction)."], "notes_on_the_results": {"notes": ["Through its 8 O, Ce shares edges with 2 Ce and 4 Ti, and corners with 8 Ti. Through its 6 O, Ti shares edges with 2 Ce and 3 Ti, and corners with 4 Ce.", "Another structure of this formula, one from the Materials Project in space group C2/m, lies 35 meV per atom below the crystal. That structure has a formation energy of −3.452 eV per atom and 12.4 Å³ per atom, and is listed with 9 atoms in its primitive cell. On its own mesh of k-points, that structure's gap is 2.3 eV in r²SCAN.", "The TiO₂ in the mixture lies 14 meV per atom below its usual form, which is in space group P4_2/mnm (COD 9001681).", "The relaxed crystal is itself among the listed phases, one from the Materials Project, and the Materials Project or the COD lists a sample in its space group.", "No moments survive from a start with parallel spins.", "The band gap is indirect, from a point near k = (0.5, 0, −0.04) to a point near k = (0.24, 0, 0.26). The least direct gap lies at a point near k = (0.42, 0.04, 0). Here k is in the reciprocal axes of the conventional cell."]}, "run_times": {"relaxation_and_ground_state": ["r²SCAN single point (18 atoms, 45 k-points, spin-polarised): 37 s on 4 vCPUs (AMD EPYC).", "r²SCAN single point (18 atoms, 180 k-points): 16 s on 16 vCPUs (AMD EPYC).", "r²SCAN relaxation (18 atoms, 45 k-points, 14 steps): 50 s on 16 vCPUs (AMD EPYC).", "r²SCAN single point with band energies (18 atoms, 45 k-points, bands at 80 k-points): 11 s on 16 vCPUs (AMD EPYC).", "r²SCAN single point with band energies (18 atoms, 45 k-points, bands at 28 k-points): 21 s on 4 vCPUs (AMD EPYC).", "Together these used 24 vCPU-minutes."]}}